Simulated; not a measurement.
{"formula": "Y8NTe3S3", "space_group": "R-3m", "property": "electric field gradients and quadrupole couplings", "method": {"name": "r²SCAN+rVV10", "program": "dft", "known_error": "In our tests on 74 crystals, 83 quadrupole couplings of various elements lay typically 10% from the measured ones, and within 25% four times in five, though small ones can be far off."}, "notes": ["The gradients are for atoms at rest. Vzz is the tensor's principal value of largest size. A coupling is the size of eQVzz/h, for the isotope's tabulated quadrupole moment Q (Stone, IAEA, INDC(NDS)-0833, 2021). A site's number counts its element's sites in the structure's order.", "Spin–orbit coupling is left out, which can move the gradients at and beside Te. In our tests it moved some heavy elements' by next to nothing, and Bi's in Bi₂Se₃ by over half."], "caution": "Some of these results are doubtful; see the notes after them.", "values": {"sites": {"Y1": {"Vzz_1e21_V_per_m2": 1.44, "asymmetry": 0.0}, "Y2": {"Vzz_1e21_V_per_m2": 1.13, "asymmetry": 0.72}, "N": {"Vzz_1e21_V_per_m2": -0.23, "asymmetry": 0.0, "Vzz_axis": "along c", "isotope": "14N", "quadrupole_coupling_size_MHz": 0.115, "highest_NQR_line_MHz": 0.087}, "Te": {"Vzz_1e21_V_per_m2": 8.1, "asymmetry": 0.4}, "S": {"Vzz_1e21_V_per_m2": 1.25, "asymmetry": 0.82, "isotope": "33S", "quadrupole_coupling_size_MHz": 2.1, "highest_NQR_line_MHz": 1.16}}}, "structure": {"cell": {"a": 7.923, "c": 20.756}, "sites": [["Y", "6c", 0, 0, 0.2665], ["Y", "18h", 0.1519, 0.8481, 0.0645], ["N", "3a", 0, 0, 0], ["Te", "9d", 0.5, 0, 0.5], ["S", "9e", 0.5, 0, 0]], "relaxed_in": "r²SCAN+rVV10", "starting_structure": "a calculated one from the Alexandria database"}, "ground_state": {"method": "r²SCAN+rVV10", "program": "dft", "energy_above_hull_meV_per_atom": 123, "magnetic_order": "none"}, "notes_on_the_results": {"notes": ["By Löwdin's projections, N's p orbital along the axis of Vzz holds 1.41 electrons, and the two across it 1.39 each on average. These counts move charge from anions to cations, so they compare only between sites with like neighbours, and to about 0.03 electron. In our tests an imbalance of under 0.2 electron followed the gradient poorly.", "At Y1, Y2, Te and S, a coarser mesh of k-points may change the gradient by up to a quarter, or by 0.04 × 10²¹ V/m² where it is small.", "Where the asymmetry is near 1, Vzz's sign and axis say little."]}, "run_times": {"this_property": ["r²SCAN+rVV10 single point with electric field gradients, 2 runs (15 atoms): 16 s (320 k-points) and 24 s (8×8×8 k-mesh) on 16 vCPUs (Intel Xeon).", "r²SCAN+rVV10 single point (15 atoms, 320 k-points): 16 s on 16 vCPUs (Intel Xeon).", "Together these used 15 vCPU-minutes."]}}